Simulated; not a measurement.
{"formula": "C30H22Cl2CuN2O12", "space_group": "P-1", "property": "refractive index and optical absorption", "method": {"name": "r²SCAN+rVV10 by independent particles, moved to HSE06's gap, without excitons, local fields, phonons or spin–orbit coupling", "program": "dft", "known_error": "We have no test on magnets, and in our tests on 54 other crystals with direct gaps over 1.2 eV, it missed the refractive index measured below the gap by 3% on average."}, "notes": ["In a magnet one shift for all transitions is crude, and those within an ion's own shell, which colour many such crystals, are missing. Local fields, which are strong in a molecule or a molecular ion, would lower the index most along its bonds, and can halve the birefringence, though they hardly changed a carbonate's.", "The onsets share the error of HSE06's gap. In our tests on nine magnetic oxides of copper, HSE06's gap was always wider than the measured one, by 1.4 eV on average.", "Coordinates of k are in the reciprocal axes of the conventional cell.", "The remaining notes are on the crystal's structure and ground state.", "Without a U, the gap in r²SCAN+rVV10 of a compound with moments on an open d shell can be several times too narrow.", "r²SCAN+rVV10 can choose the wrong magnetic order, or give one to a crystal that really has none."], "caution": "The crystal's structure or ground state is in some doubt; see the notes after the results.", "structure": {"cell": {"a": 5.407, "b": 11.323, "c": 11.721, "alpha": 103.43, "beta": 101.2, "gamma": 96.87}, "sites": [["N", "2i", 0.2514, 0.1554, 0.0728], ["H", "2i", 0.0804, 0.2308, 0.7001], ["H", "2i", 0.1053, 0.6232, 0.563], ["H", "2i", 0.2096, 0.5725, 0.2109], ["H", "2i", 0.1696, 0.2145, 0.0287], ["H", "2i", 0.1965, 0.4962, 0.9432], ["H", "2i", 0.2524, 0.5109, 0.4035], ["H", "2i", 0.2892, 0.9118, 0.4432], ["H", "2i", 0.2947, 0.9727, 0.663], ["H", "2i", 0.4254, 0.149, 0.0515], ["H", "2i", 0.4336, 0.3263, 0.6264], ["H", "2i", 0.4491, 0.3701, 0.0881], ["Cu", "1a", 0, 0, 0], ["C", "2i", 0.0531, 0.5139, 0.2267], ["C", "2i", 0.0607, 0.1461, 0.359], ["C", "2i", 0.0765, 0.4793, 0.3342], ["C", "2i", 0.0692, 0.1159, 0.2341], ["C", "2i", 0.0735, 0.2089, 0.6043], ["C", "2i", 0.1243, 0.596, 0.6465], ["C", "2i", 0.1351, 0.8729, 0.4774], ["C", "2i", 0.14, 0.9062, 0.5987], ["C", "2i", 0.1746, 0.5255, 0.8608], ["C", "2i", 0.2611, 0.2323, 0.441], ["C", "2i", 0.2627, 0.1881, 0.1996], ["C", "2i", 0.2729, 0.262, 0.5642], ["C", "2i", 0.351, 0.64, 0.7362], ["C", "2i", 0.3753, 0.6022, 0.8429], ["C", "2i", 0.4434, 0.2772, 0.2845], ["O", "2i", 0.0475, 0.728, 0.093], ["O", "2i", 0.0883, 0.9705, 0.8435], ["O", "2i", 0.3279, 0.8743, 0.0428], ["O", "2i", 0.3427, 0.8817, 0.2477], ["O", "2i", 0.4483, 0.2939, 0.4029], ["O", "2i", 0.4912, 0.7196, 0.1267], ["Cl", "2i", 0.3043, 0.8002, 0.129]], "relaxed_in": "r²SCAN+rVV10", "starting_structure": "a measured one from the Crystallography Open Database"}, "values": {"refractive_index_at_long_wavelengths": 1.8, "electronic_permittivity": 3.26, "refractive_index_at_589_nm": 1.86, "refractive_index_at_589_nm_by_polarisation": {"at 34° from b": 1.56, "perpendicular to the ab plane": 1.93, "at 41° from a": 2.05}, "birefringence_at_long_wavelengths": 0.423, "birefringence_at_589_nm": 0.489, "abbe_number": 20, "onset_of_direct_absorption_at_1_per_μm_eV": 3.78, "onset_above_band_gap_eV": 0.26, "onset_of_direct_absorption_at_10_per_μm_eV": 4.41, "direct_absorption_at_589_nm_per_μm": 0, "efficiency_of_an_ideal_solar_cell_0.5_μm_thick_by_direct_absorption_percent": 0.3}, "ground_state": {"method": "r²SCAN+rVV10", "program": "dft", "energy_above_hull_meV_per_atom": 462, "magnetic_order": "ferromagnetic", "kind_of_order_is_decided_in_this_method": false}, "notes_on_the_results": {"notes": ["Every transition is moved up by 1.49 eV, which makes the least direct gap 3.57 eV, as in HSE06. The band gap in HSE06 is 3.53 eV, and without a phonon or the flip of a spin nothing is absorbed between the two.", "The transition across r²SCAN+rVV10's least direct gap, at the zone-boundary point k = (0, 0, 0.5), is forbidden or nearly so: its Kane energy 2|p|²/m is under 0.01 eV. The first transition at that point whose mean Kane energy is 1 eV or more lies 1.08 eV higher.", "Some polarisation reaches 1 per μm at 3.76 eV, and at 4.49 eV all of them do, a spread of 0.73 eV. The first polarisation lies at 43° from a and the last at 35° from b, 88° apart.", "Up to 11 eV, the mean ε₂, smoothed by 0.1 eV, has peaks of 5.5 at 4.7 eV, 2.0 at 5.8 eV and 3.3 at 6.8 eV.", "The remaining notes are on the crystal's structure and ground state.", "The magnetic order is undecided, since the lowest states are too close to rank with confidence."]}, "run_times": {"this_property": ["HSE06 single point with band energies (69 atoms, 16 k-points, bands at 5 k-points, spin-polarised): 2.6 min on 32 vCPUs (Intel Xeon).", "r²SCAN+rVV10 single point with independent-particle optics (69 atoms, 72 k-points, 36-point k-mesh for the optics, 294 bands, k·p interpolation between the k-points, spin-polarised): 3.0 min on 16 vCPUs (Intel Xeon).", "r²SCAN+rVV10 single point with independent-particle optics (69 atoms, 72 k-points, 1 k-point for the optics, 89 empty bands, spin-polarised): 4.2 min on 16 vCPUs (Intel Xeon).", "Together these used 3.3 vCPU-hours."]}}